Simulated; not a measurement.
{"formula": "NaLaCr2O8", "space_group": "I-4m2", "property": "effective masses", "method": {"name": "r²SCAN without spin–orbit coupling or phonons, as the bare bands' conductivity masses, averaged over each edge's carriers at 300 K", "program": "The DFT code and BoltzTraP2 26.3.1", "known_error": "We have no test on bands as narrow as its holes', whose masses depend strongly on the functional, and whose real carriers often hop as small polarons, while in our tests the electrons' masses of 12 semiconductors were 8% off HSE06's."}, "notes": ["A carrier's mass is the harmonic mean over directions.", "The distance to the next band is the least at one k-point, among the states within 0.1 eV of the edge.", "The remaining notes are on the crystal's structure and ground state.", "In a chromate or an alkali metal's vanadate, the gap in r²SCAN can be too wide, as four were by 15 to 23% in our tests."], "values": {"electron_mass_mₑ": 1.4, "electron_masses_by_direction_mₑ": {"in the ab plane": 1.4, "along c": 1.5}, "electron_density_of_states_mass_mₑ": 1.3, "effective_density_of_conduction_states_at_300_K_per_cm3": 3.9e+19, "conduction_bottom_at": "Γ", "distance_to_the_next_conduction_band_eV": 0.39, "hole_mass_mₑ": 5.3, "hole_masses_by_direction_mₑ": {"in the ab plane": 4.3, "along c": 9.9}, "hole_density_of_states_mass_mₑ": 7.0, "effective_density_of_valence_states_at_300_K_per_cm3": 4.6e+20, "valence_top_at": "Γ", "distance_to_the_next_valence_band_eV": 0.02}, "structure": {"cell": {"a": 7.375, "c": 6.416}, "sites": [["Na", "2a", 0, 0, 0], ["La", "2c", 0, 0.5, 0.25], ["Cr", "2b", 0, 0, 0.5], ["Cr", "2d", 0, 0.5, 0.75], ["O", "8i", 0.1785, 0, 0.6519], ["O", "8i", 0.3253, 0, 0.0914]], "relaxed_in": "r²SCAN", "starting_structure": "a calculated one from the Alexandria database"}, "ground_state": {"method": "r²SCAN", "program": "dft", "energy_above_hull_meV_per_atom": 0, "magnetic_order": "none"}, "run_times": {"this_property": ["r²SCAN single point with band energies, 2 runs (12 atoms, 45 k-points): 16 s (bands at 40 k-points) and 24 s (bands at 76 k-points) on 4 vCPUs (Intel Xeon).", "r²SCAN single point with band energies, 3 runs (12 atoms, 45 k-points): from 11 s (bands at 320 k-points) to 26 s (bands at 202 k-points) on 16 vCPUs, summing to 51 s.", "BoltzTraP2, band interpolation and Boltzmann transport (12 atoms, 7 bands, 294 irreducible k-points): 7 s on 4 vCPUs (AMD EPYC).", "Together these used 17 vCPU-minutes."]}}